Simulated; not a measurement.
{"formula": "Li4SeO5", "space_group": "C2/c", "property": "band gap", "method": {"name": "HSE06, without phonons or spin–orbit coupling, but for the values that name the coupling", "program": "dft"}, "notes": ["HSE06's band edges were sought on its k-mesh, at points where the ground state's bands lie at or near their edges, and where its own levels pointed to a narrower gap. So a place that symmetry doesn't fix is usually taken from those bands, and is only rough.", "Coordinates of k are in the reciprocal axes of the conventional cell."], "caution": "The crystal's structure or ground state is in some doubt; see the notes after the results.", "values": {"band_gap_eV": 4.81, "gap_type": "indirect", "valence_top_at": "near k = (0.39, 0, 0.11)", "conduction_bottom_at": "Γ", "least_direct_gap_eV": 4.93, "least_direct_gap_at": "near k = (0.11, 0, −0.03)", "band_gap_with_spin_orbit_eV": 4.81}, "structure": {"cell": {"a": 8.692, "b": 5.725, "c": 7.797, "beta": 98.22}, "sites": [["Li", "8f", 0.1063, 0.1717, 0.4432], ["Li", "8f", 0.1984, 0.3354, 0.1464], ["Se", "4e", 0, 0.6714, 0.25], ["O", "4e", 0, 0.3711, 0.25], ["O", "8f", 0.0889, 0.1785, 0.9265], ["O", "8f", 0.178, 0.3288, 0.6596]], "relaxed_in": "r²SCAN", "starting_structure": "a calculated one from the Materials Project"}, "ground_state": {"method": "r²SCAN", "program": "dft", "energy_above_hull_meV_per_atom": 0, "band_gap_eV": 3.47, "magnetic_order": "none"}, "notes_on_the_results": {"notes": ["Spin–orbit coupling doesn't change the gap in r²SCAN on this structure, and so is taken not to change HSE06's.", "The remaining notes are on the crystal's structure and ground state.", "Learned potentials relaxed some other structures of this formula and put them higher, and DFT didn't calculate them, so one may still be lower."], "on_the_method": {"known_error": "In our tests on crystals other than halides to which it gave 4 to 6 eV, HSE06 missed 14 measured band gaps by 0.4 eV on average, nearly always too narrow, and 28 edges of absorption by as much, either way."}}, "run_times": {"this_property": ["HSE06 single point with band energies (20 atoms, 30 k-points, bands at 6 k-points): 25 s on 16 vCPUs (AMD EPYC).", "r²SCAN+SOC single point with band energies (20 atoms, 48 k-points, with a search for the band edges over many further k-points): 11 s on 16 vCPUs (AMD EPYC).", "Together these used 9.6 vCPU-minutes.", "Of these, the runs added for a study of the band edges with spin–orbit coupling (methods run: r²SCAN+SOC) used 2.9 vCPU-minutes.", "A calculation may also rest on runs that weren't added for it."]}}